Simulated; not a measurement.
{"formula": "Y3Ir2Ga9", "space_group": "Immm", "property": "orbital make-up of the electronic states", "method": {"name": "r²SCAN, with Löwdin's projections of the states", "program": "our DFT code", "known_error": "In our tests on 61 crystals, our DFT code and VASP agreed within 0.05 eV on a centre and 1 point on a share nine times in ten, but another choice of orbitals often changes a share by 10 to 60% of itself, and typically moves a centre by 0.1 eV, or by 0.3 for an early metal's d and 0.7 for a metal's p."}, "notes": ["Our DFT code projects the states on free atoms' orbitals, made orthogonal by Löwdin's method, and our own script averages over energy, so counts and shares are approximate.", "A shell's centre is the mean energy of the middle 80% of its filled states, over all its element's atoms, and its marks are the means around their 10% and 90% points. Its count includes its share of the bonds, so a formally empty shell has one too.", "Energies are from the Fermi level, and states are counted down to −12 eV, or −17 for Y 4d, Ga 4s and Ga 4p. A shell may have gaps between its marks, so its centre is a mean and needn't be a level. Weight in a distant band can pull a mark far out, and the centre too.", "Densities of states are of both spins, and are converged to about 5%, except beside narrow peaks and in dips. Those at the Fermi level are averaged over about 0.1 eV, so beside a steep edge they take in its tail.", "The rest of the states lies in shells that aren't named, such as most elements' outer s, or in no orbital, as between the atoms. Most metals' empty p shells aren't projected on, so their neighbours' counts and shares take in part of that weight.", "The d shell of Y is wide enough to take in part of the neighbours' states, so its weight in the filled states and at the Fermi level can be too high.", "These states are calculated without spin–orbit coupling, which would split Ir 5d."], "values": {"filled_shells": {"Y 4d": {"electrons_per_atom": 2.2, "centre_eV": -2.96, "lower_mark_eV": -7.8, "upper_mark_eV": -0.7}, "Ir 5d": {"electrons_per_atom": 8.1, "centre_eV": -3.06, "lower_mark_eV": -5.3, "upper_mark_eV": -1.2}, "Ga 4s": {"electrons_per_atom": 1.0, "centre_eV": -7.52, "lower_mark_eV": -10.4, "upper_mark_eV": -3.1}, "Ga 4p": {"electrons_per_atom": 2.2, "centre_eV": -3.94, "lower_mark_eV": -8.6, "upper_mark_eV": -1.1}}, "states_at_the_fermi_level_per_eV_per_atom": 0.25, "mean_states_per_eV_per_atom_in_ranges_from_the_fermi_level": {"−1.5 to 0 eV": 0.37, "−0.3 to 0 eV": 0.23, "0 to 0.3 eV": 0.28, "0 to 1.5 eV": 0.38}, "shares_at_the_fermi_level_percent": {"Ga 4p": 35, "Y 4d": 29, "Ir 5d": 27, "Ga 4s": 4, "the rest": 5}, "states_at_the_fermi_level_per_eV_per_atom_of_its_element": {"Y 4d": 0.34, "Ir 5d": 0.47, "Ga 4s": 0.016, "Ga 4p": 0.13}}, "structure": {"cell": {"a": 4.234, "b": 9.423, "c": 12.363}, "sites": [["Y", "2a", 0, 0, 0], ["Y", "4i", 0, 0, 0.2974], ["Ir", "4h", 0, 0.1776, 0.5], ["Ga", "2d", 0.5, 0, 0.5], ["Ga", "8l", 0, 0.2822, 0.1339], ["Ga", "8l", 0, 0.364, 0.346]], "relaxed_in": "r²SCAN", "starting_structure": "a calculated one from the Alexandria database"}, "ground_state": {"method": "r²SCAN", "program": "our DFT code", "energy_above_hull_meV_per_atom": 64, "magnetic_order": "none"}, "notes_on_the_results": {"notes": ["Within 1.5 eV of the Fermi level the density of states, per eV and atom and averaged over about 0.1 eV, is highest (0.63) at +0.95 eV. Within 1.5 eV of the Fermi level it is lowest (0.17) at +0.65 eV."]}, "run_times": {"this_property": ["Our DFT code, r²SCAN single point with density of states (14 atoms, 9×9×9 k-mesh, 17×17×17 k-mesh for the density of states): 2.7 min on 16 vCPUs (Intel Xeon)."]}}